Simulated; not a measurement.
{"formula": "PtCrTe4", "space_group": "P2/m", "property": "altermagnetism and spin splitting", "method": {"name": "r²SCAN+rVV10", "program": "dft", "known_error": "Its classing of a given order agreed with a second analysis for all 137 antiferromagnets in our tests, so it is as sure as the calculated order and structure."}, "notes": ["These values belong to the calculated collinear order, which may well not be the real one, and another order would have others.", "The values leave out spin–orbit coupling.", "The remaining notes are on the crystal's structure and ground state.", "r²SCAN+rVV10 can give a metal moments that are too large, or that the real one lacks, and can choose the wrong order."], "values": {"is_altermagnet": false, "largest_spin_moment_within_a_sphere_μB": 3.05}, "structure": {"cell": {"a": 5.598, "b": 4.005, "c": 6.867, "beta": 90.63}, "sites": [["Pt", "1a", 0, 0, 0], ["Cr", "1f", 0, 0.5, 0.5], ["Te", "2m", 0.2594, 0, 0.6679], ["Te", "2n", 0.2495, 0.5, 0.1653]], "relaxed_in": "r²SCAN+rVV10", "starting_structure": "a calculated one from the Alexandria database"}, "ground_state": {"method": "r²SCAN+rVV10", "program": "dft", "energy_above_hull_meV_per_atom": 10, "magnetic_order": "antiferromagnetic"}, "notes_on_the_results": {"notes": ["In the calculated order, spins are parallel out to 4.01 Å, and opposed in all of the Cr–Cr pairs at 5.60 Å and in all at 6.87 Å. The real crystal's pattern can be another.", "It isn't an altermagnet, since a translation takes one spin's atoms to the other's, which makes the two spins' bands the same at every k-point. None of the orders that were searched is one.", "The remaining notes are on the crystal's structure and ground state.", "Spin–orbit coupling takes the ground state's density of states at the Fermi level from 0.32 to 0.25 per eV per atom."]}}